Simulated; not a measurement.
{"formula": "CeO2", "space_group": "Fm-3m", "property": "lattice thermal conductivity", "of": {"temperature_K": 600}, "method": {"name": "the phonons' Boltzmann equation with three-phonon, four-phonon and isotope scattering, and wave-like tunnelling between branches, on forces from r²SCAN", "program": "The DFT code, phono3py 4.13 and FourPhonon 1.3, with our own scripts for the force constants", "known_error": "In our test of r²SCAN near 300 K on 7 crystals with such strongly damped phonons, it was typically a factor of 1.4 from the measured value, and mostly too low."}, "notes": ["The conductivity is a mean over directions, for the perfect lattice as it is at 0 K, whether or not that survives to this temperature.", "The force constants were fitted to the forces in 70 randomly displaced supercells, with Born charges found by perturbation theory with r²SCAN.", "The strongest bonds set the cubic forces' share, which says little of a loosely held atom.", "The carriers' medians are weighted by the heat that each mode carries, and that of the free path needn't be the product of the other two. These medians follow whichever modes still carry the heat, so more scattering can raise them.", "Branches are counted from the lowest at each wavevector.", "The phonons' mesh has 4,913 wavevectors, and a listed mode's share of the heat is that of all its equivalent wavevectors together. The modes nearest Γ also stand for the longer waves that the mesh misses, so their shares, and those of the lowest frequencies, depend on the mesh.", "Tunnelling between branches is in the conductivity, and is left out of the shares of the heat and of the medians. Tunnelling isn't calculated again for any figure in grains, with one isotope or without four-phonon scattering.", "The grains' walls are taken to scatter every phonon.", "Wavevectors q are in the reciprocal axes of the conventional cell.", "The remaining notes are on the crystal's structure and ground state.", "The gap in r²SCAN is typically 20 to 30% too narrow, by our tests."], "caution": "Some of these results are doubtful; see the notes after them.", "structure": {"cell": {"a": 5.438}, "sites": [["Ce", "4a", 0, 0, 0], ["O", "8c", 0.25, 0.25, 0.25]], "relaxed_in": "r²SCAN", "starting_structure": "a measured one from the Crystallography Open Database"}, "values": {"conductivity_W_per_m_K": 6.9, "isotopically_pure_conductivity_W_per_m_K": 6.9, "conductivity_in_100_nm_grains_W_per_m_K": 6.0, "lattice_thermal_diffusivity_mm2_per_s": 2.3, "isochoric_heat_capacity_MJ_per_m3_K": 2.94, "heat_carriers": {"median_free_path_nm": 3.7, "median_speed_km_per_s": 3.8, "median_lifetime_ps": 1.4, "percent_of_heat_capacity_that_carries_half_the_heat": 8.1}, "frequency_below_which_heat_is_carried_cm-1": {"50%": 135, "90%": 346}, "percent_of_heat_by_frequency_cm-1": {"0 to 50": 17, "50 to 100": 20, "100 to 150": 18, "150 to 200": 9, "200 to 250": 6, "250 to 300": 12, "300 to 350": 9, "350 to 400": 6, "over 400": 4}, "percent_of_heat_by_branch": {"1": 16, "2": 26, "3": 23, "4": 7, "5": 11, "6": 11, "7 to 9": 7}, "modes_that_carry_the_most_heat": [{"branch": 3, "at": "q = (1/17, 1/17, 1/17)", "equivalent_wavevectors": 8, "frequency_cm-1": 38, "speed_km_per_s": 6.0, "lifetime_ps": 18, "percent_of_heat": 3.0}, {"branch": 2, "at": "q = (1/17, 1/17, 1/17)", "equivalent_wavevectors": 8, "frequency_cm-1": 24, "speed_km_per_s": 3.8, "lifetime_ps": 33, "percent_of_heat": 2.3}, {"branch": 1, "at": "q = (1/17, 1/17, 1/17)", "equivalent_wavevectors": 8, "frequency_cm-1": 24, "speed_km_per_s": 3.8, "lifetime_ps": 33, "percent_of_heat": 2.3}, {"branch": 3, "at": "q = (3/17, 1/17, 1/17)", "equivalent_wavevectors": 24, "frequency_cm-1": 78, "speed_km_per_s": 6.4, "lifetime_ps": 4.5, "percent_of_heat": 1.9}, {"branch": 2, "at": "q = (3/17, 1/17, 1/17)", "equivalent_wavevectors": 24, "frequency_cm-1": 41, "speed_km_per_s": 3.8, "lifetime_ps": 12, "percent_of_heat": 1.7}, {"branch": 3, "at": "q = (2/17, 2/17, 0)", "equivalent_wavevectors": 12, "frequency_cm-1": 63, "speed_km_per_s": 6.0, "lifetime_ps": 7.5, "percent_of_heat": 1.5}, {"branch": 3, "at": "q = (2/17, 0, 0)", "equivalent_wavevectors": 6, "frequency_cm-1": 51, "speed_km_per_s": 6.9, "lifetime_ps": 9.0, "percent_of_heat": 1.5}, {"branch": 1, "at": "q = (3/17, 1/17, 1/17)", "equivalent_wavevectors": 24, "frequency_cm-1": 37, "speed_km_per_s": 3.2, "lifetime_ps": 13, "percent_of_heat": 1.3}], "heat_capacity_weighted_anharmonic_linewidth_percent_of_frequency": 5.0, "cubic_forces_at_classical_thermal_displacements_percent_of_harmonic": 18, "four_phonon_percent_of_heat_carrying_phonons_scattering": 9, "tunnelling_percent_of_conductivity": 8}, "measured": ["The measured thermal conductivity of the lattice is 14.1 W/(m K), at room temperature, on a polycrystal about 95% dense (quoted by Malakkal et al., Scientific Reports, 2019).", "Defects scatter too, so a real sample's value tends to lie below a perfect crystal's."], "ground_state": {"method": "r²SCAN", "program": "dft", "energy_above_hull_meV_per_atom": 0, "magnetic_order": "none"}, "notes_on_the_results": {"notes": ["The conductivity would be 9% higher without four-phonon scattering, and 1% lower in the relaxation-time approximation.", "Our own correction for the longest sound waves, which phono3py's mesh samples poorly, gives 5% of the conductivity.", "At 600 K its phonons are strongly damped. Heat then also shifts their frequencies, which is left out, and can change the value by a third or more.", "A separate calculation of its harmonic spectrum, by frozen waves, found no imaginary mode at its own wavevectors."]}, "run_times": {"this_property": ["Drawing of randomly displaced supercells: 1 s on 4 vCPUs (AMD EPYC).", "r²SCAN single point, 74 runs: from 10 s (18 atoms, 2×2×2 k-mesh) to 1.8 min (30 atoms, 24 k-points) on 4 vCPUs, summing to 36 min.", "r²SCAN DFPT permittivity and Born charges with their ground state (3 atoms, 7×7×7 k-mesh, 8×8×8 k-mesh for the field's response in a reduced basis): 68 s on 4 vCPUs (Intel Xeon).", "phono3py and FourPhonon, phonon Boltzmann transport with three-phonon scattering and randomly sampled four-phonon processes, after a fit of force constants to given forces (3 atoms, 4,913 three-phonon q-points): 1.8 min on 16 vCPUs (AMD EPYC).", "Together these used 3.0 vCPU-hours."]}}